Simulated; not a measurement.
{"formula": "Tl2TeBr6", "space_group": "P4/mnc", "property": "the gap in a hybrid made for molecules, with unscreened exchange at long range", "method": {"name": "a long-range corrected hybrid, starting from the crystal as relaxed in r²SCAN+rVV10", "program": "dft", "settings": {"hybrid": "CAM-B3LYP"}, "run_in": "CAM-B3LYP", "as_run": ["The DFT code calculated the crystal as relaxed in r²SCAN+rVV10, with no atom moved, in CAM-B3LYP, which has 19% exact exchange at short range and 65% at long range, with parameters fitted to molecules."], "in_general": "CAM-B3LYP (Yanai et al., 2004) and LC-ωPBE (Vydrov and Scuseria, 2006) lack a crystal's screening. Spin–orbit coupling and zero-point motion are left out. Allowing for those, in our tests CAM-B3LYP's gaps were 1 to 3 eV too wide in semiconductors and main-group oxides, and LC-ωPBE's 4 to 5, reaching 5 and 7 with partly filled d shells. CAM-B3LYP was within about 1 eV in alkali halides and alkaline-earth fluorides. The DFT code gives the levels and the moments. Our own scripts find the band edges, taking levels between the k-mesh's points from a like hybrid of shorter range.", "caveats": ["Spin–orbit coupling, which is left out, may narrow this gap. In our tests on 202 insulators with thallium, pooled over methods from PBE and r²SCAN to hybrids and G₀W₀, it took 0.15 eV off the gap in the median, and up to 1.0."]}, "notes": ["The DFT code calculated the crystal as relaxed in r²SCAN+rVV10, with no atom moved, in CAM-B3LYP, which has 19% exact exchange at short range and 65% at long range, with parameters fitted to molecules."], "structure": {"cell": {"a": 7.28, "c": 10.987}, "sites": [["Tl", "4d", 0, 0.5, 0.25], ["Te", "2a", 0, 0, 0], ["Br", "4e", 0, 0, 0.2476], ["Br", "8h", 0.2052, 0.3097, 0]], "relaxed_in": "r²SCAN+rVV10", "starting_structure": "a measured one from the Crystallography Open Database"}, "values": {"band_gap_by_CAM-B3LYP_in_eV": 5.0}, "notes_on_the_results": {"notes": ["Band gap (CAM-B3LYP): 5.00 eV, indirect, from M to R. The least direct gap is 5.24 eV, at R. Spin–orbit coupling, which is left out, may narrow this gap. In our tests on 202 insulators with thallium, pooled over methods from PBE and r²SCAN to hybrids and G₀W₀, it took 0.15 eV off the gap in the median, and up to 1.0. r²SCAN+rVV10's own gap is 2.21 eV, and its least direct gap is 2.41 eV."]}, "run_times": {"this_calculation": ["CAM-B3LYP single point (18 atoms, 32 k-points): 67 s on 32 vCPUs (AMD EPYC).", "The DFT code, double-range-separated hybrid single point with band energies (18 atoms, 32 k-points, bands at 1 k-point): 65 s on 32 vCPUs (AMD EPYC).", "Together these used 70 vCPU-minutes."]}}